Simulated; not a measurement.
{"formula": "Cu2CdSnTe3Se", "space_group": "Cm", "property": "a calculation that gave no result", "of": {"calculation": "a switching path"}, "method": {"name": "a switching path, for the crystal as relaxed in r²SCAN+rVV10", "program": "The DFT code for the ground state"}, "notes": ["The remaining notes are on the crystal's structure and ground state.", "r²SCAN+rVV10 puts Cu's and Ag's filled d levels too high, so such a compound's gap is typically 0.6 to 1.1 eV too narrow, and can close.", "With spin–orbit coupling a gap in r²SCAN+rVV10 is usually too narrow, so it needn't be nearer the real one than the gap without."], "structure": {"cell": {"a": 8.645, "b": 8.661, "c": 7.406, "beta": 125.35}, "sites": [["Cu", "4b", 0, 0.2374, 0], ["Cd", "2a", 0.4826, 0, 0.478], ["Sn", "2a", 0.0055, 0, 0.483], ["Te", "2a", 0.6099, 0, 0.2022], ["Te", "4b", 0.1379, 0.2489, 0.7732], ["Se", "2a", 0.1045, 0, 0.2104]], "relaxed_in": "r²SCAN+rVV10", "starting_structure": "a calculated one from the Open Quantum Materials Database"}, "ground_state": {"method": "r²SCAN+rVV10", "program": "dft", "energy_above_hull_meV_per_atom": 25, "magnetic_order": "none"}, "notes_on_the_results": {"notes": ["The polarisation would be the change from a reference, a non-polar structure halfway to the reversed crystal, and each one that DFT was given couldn't be relaxed, or changed too far as it relaxed. The search found only far references, which take a large shear, or a shift of over 1.2 Å for some atom or 0.56 Å as a root mean square. A real crystal may well not switch by so long a route. Of three far references that were found, DFT was given only the one that a learned potential, PET-OMat, chose after relaxing each itself. No value here is the potential's. In r²SCAN+rVV10 the crystal's own gap is only 0.11 eV, under our limit of 0.15 eV, below which a Berry phase may not be converged."]}, "run_times": {"this_calculation": ["The learned potential PET-OMat, screening of polarisation-switching paths (8 atoms, 3 paths): 15 s on 4 vCPUs (Intel Xeon).", "r²SCAN+rVV10 relaxation, 3 runs (8 atoms): from 32 s (210 k-points, 7 steps) to 84 s (180 k-points, 20 steps) on 16 vCPUs (AMD EPYC), summing to 3.0 min.", "r²SCAN+rVV10 single point (8 atoms, 448 k-points): 16 s on 16 vCPUs (AMD EPYC).", "Together these used 54 vCPU-minutes."]}}